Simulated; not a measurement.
{"material": "amorphous Al₅₆Si₄₄ oxynitride with 44% N", "family": "silicate glasses and oxynitrides", "design": {"base": "Si", "second": "Al", "second_percent": 56, "third": null, "third_percent": 0, "fourth": null, "fourth_percent": 0, "nitrogen": 44}, "nominal_atomic_percent": {"Al": 23.24, "N": 25.74, "O": 32.76, "Si": 18.26}, "method": "One cell of this glass, which learned potentials quenched from the melt and DFT then relaxed. One cell's values scatter about the glass's. Springs kept the hot anions from pairing. So fast a quench leaves more disorder than a real glass has, and the composition may really crystallise or unmix. VASP then calculated the cells in r²SCAN+rVV10 at one k-point, without spin. A learned potential proposes how the ions follow a strain or a field, and directions in which it slides are pinned. That can leave one cell's modulus a fifth too high. The moduli are Voigt's averages, an upper bound. Neighbours are counted within 1.32 times the cation's usual distance to its three nearest anions, and their means are over the cations. The mean bond length averages each kind of bond's median. The formation energy is from the elements' crystals and molecules, with no correction. The electrons' responses are plain r²SCAN's. The spectrum is of independent electrons on a finer mesh, with the empty bands raised by HSE06's shift. Tauc's line is fitted where α is 30,000 to 200,000 per cm, and no gap is given where it ends well below the cells' lowest transitions. The index is at 633 nm, from ε∞ in a finite field, with that spectrum's dispersion.", "check_against_measurements": {"summary": "Against measurements on dense films and bulk glasses of oxides and oxynitrides, this method's mean error, and its root-mean-square error in a change, were: density 1% low and 5% (45 cases); Young's modulus 18% low and 21% (29 cases); index 1% high and 3% (34 cases); dielectric constant κ 3% low and 37% (76 cases); Tauc gap 13% low and 23% (31 cases, and 1 with no value). Over amorphous materials of all sorts, they were 1% high and 2% for 50 bond lengths, and 1% high and 13% for 53 coordination numbers. No formation energy or thermal conductivity was compared.", "properties": {"density": {"bar": "met", "least_change_taken_as_resolved": "12%"}, "Young's modulus": {"bar": "missed, with an error in a change of 21% (23% among films), against a bar of 11% and 64% for predicting no change", "least_change_taken_as_resolved": "26%"}, "refractive index": {"bar": "missed, with an error in a change of 4.1% among films, against a bar of 3.5% and 19% for predicting no change", "least_change_taken_as_resolved": "7%"}, "dielectric constant κ": {"bar": "missed, with an error in a change of 37% (45% among films), against a bar of 15% and 90% for predicting no change", "least_change_taken_as_resolved": "57%"}, "Tauc gap": {"bar": "missed, with an error in a change of 23%, against a bar of 9% and 39% for predicting no change", "least_change_taken_as_resolved": "26%"}, "mean bond length": {"bar": "missed, with an error in a change of 2.7% among films, against a bar of 2% and 22% for predicting no change", "least_change_taken_as_resolved": "4%"}, "mean coordination number": {"bar": "missed, with an error in a change of 13% (15% among films), against a bar of 10% and 69% for predicting no change", "least_change_taken_as_resolved": "17%"}}}, "atoms_in_the_cell": {"Al": 22, "N": 26, "O": 32, "Si": 19}, "density_g_per_cm3": 2.985, "youngs_modulus_gpa": 180.032, "mean_coordination": 4.195, "mean_bond_length_angstrom": 1.779, "formation_energy_ev_per_atom": -2.201, "static_dielectric_constant": 7.892, "refractive_index": 1.812, "tauc_gap_ev": 5.174, "bulk_modulus_gpa": 131.149, "shear_modulus_gpa": 70.811, "electronic_dielectric_constant": 3.215, "hse06_gap_between_levels_at_gamma_ev": 4.693, "failures": [], "structure_from_the_learned_potential": {"cubic_cell_side_angstrom": 10.377, "positions_angstrom": {"Al": [[3.89, 10.187, 8.458], [3.894, 5.9, 0.834], [4.624, 8.664, 1.1], [5.782, 6.693, 5.919], [5.184, 0.021, 5.568], [9.26, 8.448, 2.174], [7.937, 3.473, 2.407], [0.131, 4.826, 5.928], [3.237, 4.422, 8.942], [8.331, 6.812, 7.564], [6.549, 8.357, 3.352], [8.622, 10.048, 8.383], [8.003, 3.097, 5.239], [2.973, 7.442, 9.21], [3.754, 10.097, 3.554], [6.169, 1.712, 3.04], [3.28, 1.901, 7.055], [5.709, 4.803, 3.557], [4.133, 7.089, 3.675], [7.894, 9.095, 5.948], [0.57, 8.514, 7.771], [4.019, 0.935, 1.024]], "N": [[4.756, 8.695, 2.924], [7.967, 1.945, 3.681], [10.097, 5.019, 10.05], [3.546, 8.528, 7.877], [7.55, 4.63, 4.247], [8.914, 7.448, 0.676], [4.673, 9.996, 10.114], [4.859, 0.807, 7.168], [9.635, 3.275, 6.165], [2.334, 7.216, 3.531], [4.273, 5.964, 9.346], [1.153, 7.256, 8.964], [2.754, 0.351, 2.243], [5.863, 0.861, 1.505], [6.59, 1.636, 9.234], [6.566, 2.653, 6.397], [4.571, 4.19, 4.939], [8.423, 2.974, 0.658], [3.091, 7.61, 0.766], [0.642, 8.893, 2.023], [7.145, 6.848, 8.973], [10.034, 5.981, 4.572], [2.45, 0.984, 8.362], [0.723, 6.214, 2.004], [5.899, 5.333, 7.129], [0.096, 2.444, 9.016]], "O": [[4.947, 1.006, 4.116], [8.175, 7.416, 3.337], [1.701, 4.717, 8.114], [10.367, 0.857, 2.926], [6.216, 7.819, 0.994], [9.029, 10.075, 5.035], [0.754, 3.12, 1.264], [7.074, 10.018, 7.298], [2.797, 3.438, 2.92], [3.52, 9.669, 5.308], [7.554, 9.559, 9.906], [3.315, 2.401, 0.456], [4.077, 3.452, 7.633], [0.951, 0.633, 0.379], [4.049, 7.221, 5.618], [8.568, 1.286, 7.604], [0.08, 10.09, 8.574], [4.529, 5.682, 2.428], [6.425, 9.281, 4.923], [8.23, 3.668, 8.464], [1.429, 8.301, 6.256], [5.878, 6.648, 4.136], [8.149, 9.754, 2.62], [7.437, 7.337, 6.148], [6.2, 4.343, 9.795], [2.621, 2.399, 5.514], [2.684, 4.669, 0.411], [6.11, 3.426, 2.469], [9.114, 8.471, 7.5], [8.78, 5.159, 2.155], [9.85, 5.818, 7.411], [1.753, 4.793, 4.81]], "Si": [[9.347, 2.714, 7.721], [5.32, 3.868, 6.481], [1.759, 7.629, 1.934], [1.105, 0.142, 1.928], [10.011, 3.317, 0.06], [8.581, 5.849, 3.746], [5.903, 5.665, 8.81], [2.997, 3.629, 4.552], [0.557, 5.724, 8.73], [1.125, 6.048, 3.721], [2.36, 3.337, 1.357], [1.003, 0.981, 9.178], [7.323, 3.145, 9.727], [9.73, 5.991, 1.006], [8.92, 0.502, 3.622], [6.54, 1.309, 7.503], [3.039, 8.377, 6.286], [7.454, 7.822, 10.317], [6.261, 0.364, 10.344]]}}, "structure_relaxed_by_dft": {"cubic_cell_side_angstrom": 10.367, "positions_angstrom": {"Al": [[3.891, 10.169, 8.444], [3.888, 5.892, 0.828], [4.627, 8.649, 1.101], [5.78, 6.674, 5.901], [5.19, 0.019, 5.572], [9.254, 8.445, 2.169], [7.932, 3.482, 2.414], [0.138, 4.813, 5.931], [3.229, 4.413, 8.935], [8.317, 6.796, 7.553], [6.549, 8.366, 3.333], [8.614, 10.028, 8.361], [7.996, 3.092, 5.235], [2.966, 7.43, 9.199], [3.749, 10.099, 3.557], [6.161, 1.715, 3.034], [3.279, 1.895, 7.052], [5.703, 4.805, 3.544], [4.136, 7.088, 3.671], [7.886, 9.076, 5.938], [0.567, 8.503, 7.757], [4.009, 0.935, 1.015]], "N": [[4.747, 8.695, 2.921], [7.956, 1.945, 3.677], [10.085, 5.01, 10.043], [3.553, 8.508, 7.866], [7.539, 4.621, 4.236], [8.918, 7.446, 0.664], [4.67, 9.98, 10.104], [4.856, 0.807, 7.172], [9.618, 3.268, 6.16], [2.338, 7.213, 3.529], [4.266, 5.955, 9.335], [1.149, 7.25, 8.956], [2.747, 0.377, 2.25], [5.847, 0.85, 1.513], [6.569, 1.642, 9.239], [6.556, 2.643, 6.383], [4.568, 4.194, 4.934], [8.414, 2.971, 0.673], [3.088, 7.605, 0.763], [0.643, 8.893, 2.014], [7.13, 6.851, 8.962], [10.026, 5.963, 4.576], [2.449, 0.97, 8.356], [0.718, 6.215, 2.01], [5.904, 5.322, 7.123], [0.096, 2.44, 9.009]], "O": [[4.95, 1.009, 4.119], [8.173, 7.416, 3.329], [1.699, 4.71, 8.099], [10.352, 0.867, 2.923], [6.227, 7.827, 1.002], [9.022, 10.061, 5.029], [0.75, 3.116, 1.27], [7.064, 10.002, 7.286], [2.8, 3.438, 2.917], [3.518, 9.66, 5.306], [7.554, 9.556, 9.894], [3.312, 2.403, 0.439], [4.078, 3.445, 7.631], [0.941, 0.636, 0.376], [4.052, 7.204, 5.609], [8.542, 1.286, 7.617], [0.075, 10.079, 8.558], [4.52, 5.681, 2.421], [6.425, 9.277, 4.913], [8.22, 3.662, 8.47], [1.426, 8.279, 6.242], [5.881, 6.645, 4.119], [8.132, 9.749, 2.614], [7.433, 7.319, 6.132], [6.199, 4.349, 9.802], [2.623, 2.398, 5.51], [2.67, 4.669, 0.41], [6.105, 3.425, 2.465], [9.104, 8.454, 7.488], [8.774, 5.155, 2.158], [9.836, 5.807, 7.405], [1.756, 4.792, 4.812]], "Si": [[9.334, 2.712, 7.717], [5.318, 3.86, 6.474], [1.761, 7.628, 1.933], [1.104, 0.15, 1.929], [9.997, 3.309, 0.065], [8.573, 5.849, 3.753], [5.897, 5.659, 8.804], [2.997, 3.632, 4.547], [0.554, 5.717, 8.724], [1.123, 6.053, 3.725], [2.356, 3.335, 1.355], [0.999, 0.978, 9.166], [7.311, 3.14, 9.737], [9.724, 5.986, 1.005], [8.909, 0.507, 3.619], [6.538, 1.313, 7.505], [3.041, 8.361, 6.275], [7.457, 7.82, 10.306], [6.251, 0.365, 10.341]]}}, "run_times": ["melt and quench on the learned potential PET-MAD-S 1.6 (with VASP's single points, to correct its pressure), 6 runs (99 to 101 atoms): 4,906 to 6,613 s each on 4 vCPUs (AMD EPYC).", "r²SCAN+rVV10 relaxation in VASP, 6 runs (99 to 101 atoms): 276 to 381 s each on 16 vCPUs (AMD EPYC).", "r²SCAN response to a field in VASP, 4 runs (99 to 101 atoms): 409 to 1,336 s each on 16 vCPUs (AMD EPYC, Intel Xeon).", "r²SCAN+rVV10 force constants in VASP, 4 runs (99 to 101 atoms): 563 to 706 s each on 16 vCPUs (AMD EPYC).", "r²SCAN+rVV10 elastic constants in VASP, 6 runs (99 to 101 atoms): 503 to 969 s each on 16 vCPUs (AMD EPYC, Intel Xeon).", "HSE06 levels in VASP, 4 runs (99 to 101 atoms): 121 to 145 s each on 16 vCPUs (AMD EPYC).", "r²SCAN optical spectrum in VASP, 4 runs (99 to 101 atoms): 295 to 516 s each on 16 vCPUs (AMD EPYC)."]}